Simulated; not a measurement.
{"formula": "AgSbO3", "space_group": "R-3", "property": "Seebeck coefficient against doping and temperature", "of": {"carriers": "holes"}, "method": {"name": "Boltzmann equation at a constant relaxation time, on r²SCAN's bands with spin–orbit coupling", "program": "The DFT code and BoltzTraP2 26.3.1", "known_error": "In our tests on 18 doped crystals with gaps under 1 eV in r²SCAN, it missed 76 measured coefficients by 24 μV/K in the median, and nine in ten by under 100."}, "notes": ["BoltzTraP2 interpolated the bands from 277 k-points that symmetry leaves distinct, and misses further points near the edges by about 1 meV.", "Each mass is that of one parabolic band with as many holes and the same conductivity or Seebeck coefficient. Those are of the holes alone, and count the undoped crystal's own among them.", "The values without an axis are for grains of all orientations side by side.", "While one sign of carrier conducts, the coefficient depends on how the relaxation time changes with energy, and not on its length. The second set of values has scattering in proportion to the density of states, which in doped crystals missed measurements by more, nearly always falling short, and sometimes had the wrong sign.", "Doping only moves the Fermi level in the static crystal's bands, which is crude at 10²¹ per cm³. Phonon drag and polarons are left out, and whether the crystal can be so doped or so heated isn't calculated.", "The remaining notes are on the crystal's structure and ground state.", "A real form can lie above another if it is made at high pressure or temperature. DFT can also misrank two forms, as r²SCAN puts rutile above anatase, and hcp Co above bcc.", "r²SCAN puts Cu's and Ag's filled d levels too high, so such a compound's gap is typically 0.8 to 1.5 eV too narrow, and can close."], "caution": "Some of these results are doubtful; see the notes after them.", "values": {"net_doping_per_cm3": [1e+18, 1e+19, 1e+20, 1e+21], "seebeck_coefficient_microvolt_per_K": {"300 K": [765, 566, 369, 176], "600 K": [71, 605, 425, 226], "900 K": [-269, -92, 420, 252]}, "seebeck_coefficient_with_scattering_by_density_of_states_microvolt_per_K": {"300 K": [725, 527, 330, 144], "600 K": [-554, -360, 370, 208], "900 K": [-297, -365, -384, 196]}, "seebeck_coefficient_by_axis_microvolt_per_K": {"a": {"300 K": [762, 564, 366, 174], "600 K": [-78, 592, 421, 223], "900 K": [-296, -184, 400, 249]}, "c": {"300 K": [767, 569, 371, 178], "600 K": [273, 615, 428, 229], "900 K": [-214, 52, 436, 255]}}, "conductivity_over_relaxation_time_1e18_per_ohm_m_s": {"300 K": [0.011, 0.11, 1.1, 10], "600 K": [0.019, 0.083, 0.81, 7.7], "900 K": [0.41, 0.24, 0.65, 6.0]}, "conductivity_over_relaxation_time_by_axis_1e18_per_ohm_m_s": {"a": {"300 K": [0.0075, 0.075, 0.74, 6.9], "600 K": [0.016, 0.056, 0.55, 5.2], "900 K": [0.41, 0.22, 0.44, 4.0]}, "c": {"300 K": [0.018, 0.18, 1.7, 17], "600 K": [0.024, 0.14, 1.3, 13], "900 K": [0.41, 0.28, 1.1, 10]}}, "undoped_seebeck_coefficient_microvolt_per_K": {"600 K": -400, "900 K": -275}, "undoped_seebeck_coefficient_with_scattering_by_density_of_states_microvolt_per_K": {"600 K": -456, "900 K": -288}, "undoped_seebeck_coefficient_by_axis_microvolt_per_K": {"a": {"600 K": -436, "900 K": -298}, "c": {"600 K": -328, "900 K": -229}}, "undoped_conductivity_over_relaxation_time_1e18_per_ohm_m_s": {"600 K": 0.035, "900 K": 0.45}, "undoped_conductivity_over_relaxation_time_by_axis_1e18_per_ohm_m_s": {"a": {"600 K": 0.036, "900 K": 0.45}, "c": {"600 K": 0.035, "900 K": 0.44}}, "undoped_carriers_of_each_sign_per_cm3": {"600 K": 3.2e+17, "900 K": 4.3e+18}, "fermi_level_below_the_valence_band_top_eV": {"300 K": [-0.17, -0.11, -0.05, 0.02], "600 K": [-0.39, -0.28, -0.16, -0.03], "900 K": [-0.52, -0.45, -0.28, -0.09]}, "conductivity_mass_in_electron_masses": {"300 K": [2.6, 2.6, 2.6, 2.8], "600 K": [3.5, 3.5, 3.5, 3.6], "900 K": [4.5, 4.5, 4.5, 4.7]}, "seebeck_mass_in_electron_masses": {"300 K": [8.2, 8.2, 8.1, 7.8], "600 K": [6.4, 6.4, 6.3, 6.0], "900 K": [5.2, 5.2, 5.2, 5.0]}, "highest_power_factor_over_relaxation_time_1e10_W_per_m_K2_s": {"300 K": 31, "600 K": 40, "900 K": 38}, "doping_at_that_power_factor_per_cm3": {"300 K": 1e+21, "600 K": 1e+21, "900 K": 1e+21}, "seebeck_coefficient_at_that_power_factor_microvolt_per_K": {"300 K": 176, "600 K": 226, "900 K": 252}, "gap_of_these_bands_eV": 0.63}, "structure": {"cell": {"a": 5.341, "c": 16.773}, "sites": [["Ag", "6c", 0, 0, 0.1392], ["Sb", "6c", 0, 0, 0.3371], ["O", "18f", 0.0068, 0.3883, 0.9333]], "relaxed_in": "r²SCAN", "starting_structure": "a calculated one from the Materials Project"}, "ground_state": {"method": "r²SCAN", "program": "dft", "energy_above_hull_meV_per_atom": 19, "magnetic_order": "none"}, "notes_on_the_results": {"notes": ["The undoped crystal's own electrons and holes change the coefficient by 10 μV/K or more up to 10¹⁹ per cm³ at 600 K and up to 10²⁰ at 900 K, and the second set's often at heavier doping and lower temperature too. Those values, of which some even have their sign reversed, hang on the gap, and on giving electrons and holes the same relaxation time. r²SCAN usually makes a gap too narrow. HSE06 gives these bands a gap of 1.79 eV.", "The bands have a gap of 0.63 eV, against a gap of 0.67 eV without spin–orbit coupling.", "Within 0.3 eV of their top, the valence bands have maxima at a point near k = (0.27, −0.08, 0.54) (6 valleys), at Γ (one valley, 0.04 eV lower), at the zone-boundary point k = (0.5, 0, 0.5) (3 valleys, 0.25 eV lower) and at a point near k = (0.6, −0.51, 0.57) (6 valleys, 0.28 eV lower). Here k is in the reciprocal axes of the conventional cell. Valleys with a barrier of under 15 meV between them count as one.", "The undoped values hang on the gap, and the coefficient above all on the assumption that electrons and holes have the same relaxation time. At 300 K the gap is too wide for the sums to give them.", "The highest power factor is sought among the dopings of 10¹⁷ to 10²¹ per cm³ that give the coefficient the carriers' own sign, and leave the Fermi level within 0.5 eV of the gap. At 300, 600 and 900 K it is still rising at one of those limits.", "The remaining notes are on the crystal's structure and ground state.", "The crystal lies 19 meV per atom above another structure of this formula, a measured one (COD 4336321) in space group Fd-3m."]}, "run_times": {"this_property": ["r²SCAN+SOC single point with band energies (10 atoms, 196 k-points, bands at 56 k-points): 3 s on one H100 GPU.", "r²SCAN+SOC single point with band energies, 2 runs (10 atoms, 196 k-points): 26 s (bands at 28 k-points) and 63 s (bands at 225 k-points) on 4 vCPUs (Intel Xeon 6975P-C).", "BoltzTraP2, band interpolation and Boltzmann transport (10 atoms, 7 bands, 277 irreducible k-points): 7 s on 4 vCPUs (AMD EPYC).", "BoltzTraP2, band interpolation and search for valleys (10 atoms, 7 bands, 277 irreducible k-points): 5 s on 4 vCPUs (AMD EPYC).", "Together these used 6.7 vCPU-minutes and 3 s of an H100."]}}